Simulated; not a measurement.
{"formula": "BaAg2F5", "space_group": "C2/m", "property": "plasma frequency and Fermi velocity", "method": {"name": "r²SCAN+rVV10", "program": "The DFT code and BoltzTraP2 26.3.1", "known_error": "In our tests on 28 metals, its plasma frequencies missed the measured ones by 13% in the median and were mostly too high, most of all in the magnets Fe and FeSn, at 1.7 and 2.6 times the measured."}, "notes": ["BoltzTraP2 interpolated the bands from 760 irreducible k-points. The sums over the Fermi surface are at 300 K, without spin–orbit coupling. The plasma frequency is Drude's, unscreened. All electrons are taken to have one mean free path λ, which isn't calculated. Correlations that make electrons heavier are left out.", "These are the figures of the magnetic order that is given, and can change much with that order.", "The remaining notes are on the crystal's structure and ground state.", "Without a U, r²SCAN+rVV10 can turn an insulating oxide or halide with moments into a metal.", "r²SCAN+rVV10 can give a metal moments that are too large, or that the real one lacks, and can choose the wrong order."], "caution": "Some of these results are doubtful; see the notes after them.", "structure": {"cell": {"a": 13.5, "b": 4.247, "c": 4.243, "beta": 103.3}, "sites": [["Ag", "4i", 0.3154, 0, 0.3595], ["Ba", "2a", 0, 0, 0], ["F", "2d", 0, 0.5, 0.5], ["F", "4i", 0.1455, 0, 0.6012], ["F", "4i", 0.3561, 0, 0.8929]], "relaxed_in": "r²SCAN+rVV10", "starting_structure": "a calculated one from the Alexandria database"}, "values": {"plasma_frequency_eV": 1.58, "rms_fermi_velocity_1e5_m_per_s": 2.65, "resistivity_times_mean_free_path_1e-16_ohm_m2": 52.6, "lowest_plasma_frequency_eV": 0.07, "highest_plasma_frequency_eV": 2.67, "resistivity_times_mean_free_path_along_best_axis_1e-16_ohm_m2": 18.5, "resistivity_times_mean_free_path_along_worst_axis_1e-16_ohm_m2": null}, "ground_state": {"method": "r²SCAN+rVV10", "program": "dft", "energy_above_hull_meV_per_atom": 40, "magnetic_order": "antiferromagnetic"}, "notes_on_the_results": {"notes": ["The plasma frequency is 2.67 eV along b, 0.60 along c and 0.07 normal to the bc plane, with a root mean square of 1.58. On their own k-mesh, these sums have 0.20 states per eV and atom at the Fermi level.", "The resistivity times λ is 18.5 × 10⁻¹⁶ Ω m² along b, 353 along c and 22000 normal to the bc plane, with a harmonic mean of 52.6. A product of over 999 isn't given as a value, since it is only rough, and the k-mesh's noise can make it far too low.", "A plasma frequency under 0.2 eV may be mostly the k-mesh's noise.", "Its free electrons move almost only along one direction. Such a metal often opens a gap by a Peierls distortion, which needs a larger cell or less symmetry than the relaxation allows.", "The remaining notes are on the crystal's structure and ground state.", "The crystal's relaxation began in space group I4/mmm with 8 atoms in the primitive cell, and didn't keep that symmetry."]}, "run_times": {"this_property": ["r²SCAN+rVV10 single point with band energies, 6 runs (16 atoms, 400 k-points, spin-polarised): from 44 s (bands at 112 k-points) to 97 s (bands at 320 k-points) on 16 vCPUs (AMD EPYC), summing to 6.5 min.", "BoltzTraP2, band interpolation and Boltzmann transport, 3 runs (16 atoms, 8 bands): from 3 s (112 irreducible k-points) to 7 s (760 irreducible k-points) on 4 vCPUs, summing to 13 s.", "Together these used 1.8 vCPU-hours."]}}